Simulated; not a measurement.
{"formula": "BaP", "space_group": "P-62m", "property": "lattice thermal conductivity", "of": {"temperature_K": 300}, "method": {"name": "the phonons' Boltzmann equation with three-phonon, four-phonon and isotope scattering, and wave-like tunnelling between branches, on forces from r²SCAN+rVV10", "program": "The DFT code, phono3py 4.13 and FourPhonon 1.3, with our own scripts for the force constants", "known_error": "In our test of r²SCAN near 300 K on 44 crystals that are bonded in three dimensions, it lay typically 13% above single crystals' measured values and 50% above polycrystals', and one in ten was off by a factor of 2."}, "notes": ["The conductivity is a mean over directions, for the perfect lattice as it is at 0 K, whether or not that survives to this temperature.", "The force constants were fitted to the forces in 90 randomly displaced supercells, with Born charges found by perturbation theory with r²SCAN.", "The strongest bonds set the cubic forces' share, which says little of a loosely held atom.", "The carriers' medians are weighted by the heat that each mode carries, and that of the free path needn't be the product of the other two. These medians follow whichever modes still carry the heat, so more scattering can raise them.", "Branches are counted from the lowest at each wavevector.", "The phonons' mesh has 891 wavevectors, and a listed mode's share of the heat is that of all its equivalent wavevectors together. The modes nearest Γ also stand for the longer waves that the mesh misses, so their shares, and those of the lowest frequencies, depend on the mesh.", "Tunnelling between branches is in the conductivity, and is left out of the shares of the heat and of the medians.", "An element's sites are numbered in the order in which the structure lists them.", "Wavevectors q are in the reciprocal axes of the conventional cell."], "caution": "The crystal's structure or ground state is in some doubt; see the notes after the results.", "values": {"conductivity_W_per_m_K": 2.5, "conductivity_by_axis_W_per_m_K": {"a": 2.5, "b": 2.5, "c": 2.6}, "isotopically_pure_conductivity_W_per_m_K": 2.5, "conductivity_in_100_nm_grains_W_per_m_K": 1.7, "conductivity_by_axis_within_one_100_nm_grain_W_per_m_K": {"a": 1.6, "b": 1.6, "c": 1.8}, "frequency_below_which_heat_is_carried_in_100_nm_grains_cm-1": {"50%": 46, "90%": 103}, "percent_of_heat_by_the_lowest_three_branches_in_100_nm_grains": 65, "lattice_thermal_diffusivity_mm2_per_s": 2.1, "isochoric_heat_capacity_MJ_per_m3_K": 1.19, "heat_carriers": {"median_free_path_nm": 38, "median_speed_km_per_s": 2.0, "median_lifetime_ps": 16, "percent_of_heat_capacity_that_carries_half_the_heat": 1.2}, "frequency_below_which_heat_is_carried_cm-1": {"50%": 37, "90%": 87}, "percent_of_heat_by_frequency_cm-1": {"0 to 20": 24, "20 to 40": 32, "40 to 60": 22, "60 to 80": 10, "80 to 100": 5, "100 to 120": 4, "over 120": 3}, "percent_of_heat_by_branch": {"1": 33, "2": 18, "3": 25, "4": 3, "5": 3, "6": 2, "7 to 36": 17}, "modes_that_carry_the_most_heat": [{"branch": 1, "at": "q = (1/9, 0, 1/11)", "equivalent_wavevectors": 12, "frequency_cm-1": 14, "speed_km_per_s": 2.0, "lifetime_ps": 160, "percent_of_heat": 5.6}, {"branch": 1, "at": "q = (1/9, 0, 0)", "equivalent_wavevectors": 6, "frequency_cm-1": 10, "speed_km_per_s": 1.9, "lifetime_ps": 240, "percent_of_heat": 4.7}, {"branch": 3, "at": "q = (1/9, 0, 0)", "equivalent_wavevectors": 6, "frequency_cm-1": 19, "speed_km_per_s": 3.8, "lifetime_ps": 51, "percent_of_heat": 3.8}, {"branch": 3, "at": "q = (1/9, 0, 1/11)", "equivalent_wavevectors": 12, "frequency_cm-1": 28, "speed_km_per_s": 3.9, "lifetime_ps": 23, "percent_of_heat": 3.3}, {"branch": 3, "at": "q = (0, 0, 1/11)", "equivalent_wavevectors": 2, "frequency_cm-1": 19, "speed_km_per_s": 3.9, "lifetime_ps": 88, "percent_of_heat": 2.4}, {"branch": 2, "at": "q = (1/9, 0, 1/11)", "equivalent_wavevectors": 12, "frequency_cm-1": 15, "speed_km_per_s": 2.2, "lifetime_ps": 57, "percent_of_heat": 2.4}, {"branch": 3, "at": "q = (1/9, 1/9, 0)", "equivalent_wavevectors": 6, "frequency_cm-1": 33, "speed_km_per_s": 3.7, "lifetime_ps": 40, "percent_of_heat": 2.2}, {"branch": 2, "at": "q = (1/9, 0, 0)", "equivalent_wavevectors": 6, "frequency_cm-1": 12, "speed_km_per_s": 2.3, "lifetime_ps": 60, "percent_of_heat": 1.7}], "heat_capacity_weighted_anharmonic_linewidth_percent_of_frequency": 3.7, "cubic_forces_at_classical_thermal_displacements_percent_of_harmonic": 23, "four_phonon_percent_of_heat_carrying_phonons_scattering": 5, "tunnelling_percent_of_conductivity": 5}, "structure": {"cell": {"a": 8.471, "c": 6.382}, "sites": [["Ba", "3f", 0.3006, 0, 0], ["Ba", "3g", 0.6375, 0, 0.5], ["P", "2e", 0, 0, 0.3252], ["P", "4h", "1/3", "2/3", 0.1799]], "relaxed_in": "r²SCAN+rVV10", "starting_structure": "a calculated one from the Open Quantum Materials Database"}, "ground_state": {"method": "r²SCAN+rVV10", "program": "dft", "energy_above_hull_meV_per_atom": 3, "magnetic_order": "none"}, "notes_on_the_results": {"notes": ["The conductivity would be 9% higher without four-phonon scattering, and unchanged in the relaxation-time approximation.", "Our own correction for the longest sound waves, which phono3py's mesh samples poorly, gives 10% of the conductivity.", "The grains' walls are taken to scatter every phonon. The conductivity in grains includes 0.13 W/(m K) of tunnelling, which was calculated again with the walls' scattering added to the modes' widths. The values by axis within one grain include tunnelling.", "Tunnelling isn't calculated again for the mean values without four-phonon scattering and with one isotope of each element, but is held at 0.13 W/(m K).", "By the fitted force constants, the lowest optical mode at Γ is 73 cm⁻¹, moving the atoms mostly along c, with 91% of its kinetic energy on Ba (47% on Ba1 and 44% on Ba2); and the lowest mode of the waves that double the cell, at M, is 46 cm⁻¹, moving the atoms mostly perpendicular to c, with 83% of its kinetic energy on Ba (42% on Ba2 and 41% on Ba1) and 17% on P (15% on P2). A mode can be low because its atoms are heavy, so these shares needn't show which atom is held most loosely.", "A separate calculation of its harmonic spectrum, by frozen waves, found no imaginary mode at its own wavevectors.", "The remaining notes are on the crystal's structure and ground state.", "At its size, the gap in r²SCAN+rVV10 is typically 20 to 40% too narrow, by our tests, and can be under half the real one."]}, "run_times": {"this_property": ["Drawing of randomly displaced supercells: 1 s on 4 vCPUs (AMD EPYC).", "r²SCAN+rVV10 single point, 94 runs: from 7 s (48 atoms, 4 k-points) to 28 s (60 atoms, 2×2×2 k-mesh) on 16 vCPUs (AMD EPYC), summing to 21 min.", "r²SCAN DFPT permittivity and Born charges with their ground state (12 atoms, 80 k-points, further k-points of its own for the field's response): 26 s on 16 vCPUs (AMD EPYC).", "phono3py and FourPhonon, phonon Boltzmann transport with three-phonon scattering and randomly sampled four-phonon processes, after a fit of force constants to given forces (12 atoms, 891 three-phonon q-points): 3.8 min on 16 vCPUs (Intel Xeon).", "Together these used 6.8 vCPU-hours."]}}